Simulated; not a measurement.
{"formula": "Rb2RaTa2O7", "space_group": "I4/mmm", "property": "relaxed structure and formation energy", "method": {"name": "r²SCAN", "program": "dft", "known_error": "On oxides and halides in our tests, it missed measured formation enthalpies by 0.07 eV per atom and volumes by 1% on average."}, "notes": ["A learned potential took the relaxation's first steps, and DFT finished it. No distortion of lower symmetry was looked for, except any that an order of spins or orbitals brings, so the crystal may be unstable against one.", "The values with spin–orbit coupling rest on a further run, with no atom moved. All the others leave it out.", "The hull is built from a list of measured and predicted phases of these elements, in the same method. Most of those were relaxed by a learned potential and then loosely by DFT, which in a few left the potential's cell as it was.", "In our tests the cohesive energies of 22 transition metals missed by 0.4 eV per atom on average, and a compound carries its elements' errors in proportion.", "A label such as O1 counts that element's sites, in the structure's order.", "The formation energy is relative to bcc Rb, bcc Ra, bcc Ta and O₂ molecules.", "Our list of phases has no other structure of this formula, so none was compared.", "Nearly all the compounds of Ra from which the hull is built are copies of like elements' compounds, so a missing competing phase is likelier than usual.", "Radium has no stable isotope, so this crystal is radioactive.", "The gap in r²SCAN is typically 20 to 30% too narrow, by our tests.", "With spin–orbit coupling a gap in r²SCAN is usually too narrow, so it needn't be nearer the real one than the gap without."], "structure": {"cell": {"a": 4.051, "c": 22.861}, "sites": [["Rb", "4e", 0, 0, 0.1931], ["Ra", "2a", 0, 0, 0], ["Ta", "4e", 0, 0, 0.4035], ["O", "2b", 0, 0, 0.5], ["O", "4e", 0, 0, 0.3231], ["O", "8g", 0, 0.5, 0.0903]], "relaxed_in": "r²SCAN", "before_relaxation": {"source": "a guess, made by putting other elements into another crystal's structure, with its cell estimated from like compounds, by learned potentials and a fit to DFT's volumes", "space_group": "I4/mmm", "cell": {"a": 4.052, "c": 22.872}, "sites": [["Rb", "4e", 0, 0, 0.1928], ["Ra", "2a", 0, 0, 0], ["Ta", "4e", 0, 0, 0.403], ["O", "2b", 0, 0, 0.5], ["O", "4e", 0, 0, 0.3229], ["O", "8g", 0, 0.5, 0.09]]}}, "values": {"formation_energy_eV_per_atom": -2.916, "energy_above_hull_meV_per_atom": 0, "cohesive_energy_eV_per_atom": 6.15, "band_gap_eV": 2.5, "gap_is_direct": false, "least_direct_gap_eV": 2.76, "density_g_per_cm3": 7.71, "volume_Å3_per_atom": 15.63, "magnetic_order": "none", "formation_energy_with_spin_orbit_eV_per_atom": -2.913, "band_gap_with_spin_orbit_eV": 2.36, "least_direct_gap_with_spin_orbit_eV": 2.57, "dimensions_of_bonding": 3, "is_polar": false, "nearest_neighbours_Å": {"Ta–O": 1.84, "Ra–O": 2.86, "Rb–O": 2.89}, "neighbours": {"Rb": "9 O (4 at 2.89, 1 at 2.97 and 4 at 3.10 Å)", "Ra": "12 O (4 at 2.86 and 8 at 2.89 Å) [RaO₁₂ cuboctahedron]", "Ta": "6 O (1 at 1.84, 4 at 2.03 and 1 at 2.21 Å) [TaO₆ octahedron, uneven bonds, angles 86 to 94°]", "O1": "2 Ta at 2.21 Å (180° apart) and 4 Ra at 2.86 Å", "O2": "1 Ta at 1.84 Å and 5 Rb (4 at 2.89 and 1 at 2.97 Å)", "O3": "2 Ta at 2.03 Å (172° apart), 2 Ra at 2.89 Å and 2 Rb at 3.10 Å"}, "shortest_distances_of_other_pairs_Å": {"Ra–Ta": 3.62, "Rb–Ta": 3.62, "Rb–Rb": 3.87}, "lowest_mixture_of_other_formulas": [{"formula": "Rb8Ta6O19", "space_group": "I4/m", "share_of_atoms": 0.44, "formation_energy_eV_per_atom": -2.759, "structure_is_from": "the Materials Project"}, {"formula": "Ra5Ta4O15", "space_group": "P-3m1", "share_of_atoms": 0.4, "formation_energy_eV_per_atom": -3.222, "structure_is_by_analogy": true}, {"formula": "Rb3TaO4", "space_group": "Pnma", "share_of_atoms": 0.16, "formation_energy_eV_per_atom": -2.416, "structure_is_from": "Alexandria"}], "energy_above_that_mixture_meV_per_atom": -27}, "notes_on_the_results": {"notes": ["Through its 12 O, Ra shares faces with 4 Ra and 8 Ta, and corners with 4 Ra. Through its 6 O, Ta shares faces with 4 Ra, and corners with 5 Ta (Ta–O–Ta 172 to 180°). That count leaves out Rb.", "The relaxed crystal is itself among the listed phases, one built by analogy with a form of Rb₂BaTa₂O₇.", "No moments survive from a start with parallel spins.", "The band gap is indirect, from the zone-boundary point k = (0.5, 0.5, 0) to Γ. The least direct gap lies at the zone-boundary point k = (0, 0, 1). Here k is in the reciprocal axes of the conventional cell."]}, "run_times": {"relaxation_and_ground_state": ["The learned potential PET-MAD, first guess at the structure, which DFT may not use (12 atoms): 12 s on 4 vCPUs (AMD EPYC).", "r²SCAN single point, 3 runs (12 atoms): from 9 s (49 k-points) to 29 s (49 k-points, spin-polarised) on 4 vCPUs (Intel Xeon), summing to 59 s.", "r²SCAN relaxation (12 atoms, 49 k-points, 7 steps): 54 s on 4 vCPUs (Intel Xeon).", "r²SCAN single point with band energies, 2 runs (12 atoms, 49 k-points): 11 s (bands at 13 k-points) and 20 s (bands at 52 k-points) on 4 vCPUs (Intel Xeon).", "r²SCAN+SOC single point with band energies, 2 runs (12 atoms, 49 k-points): 11 s (bands at 9 k-points) and 2.0 min (with a search for the band edges over many further k-points) on 16 vCPUs.", "Together these used 46 vCPU-minutes."]}}